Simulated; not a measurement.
{"series": "The cleavage of B2 CuPd", "what_changes": "the plane", "about": "These values are gathered from the members' own records, and the series may have further members that aren't given here. A pair of members is compared in the methods that have both. The methods disagree on it if two put it in opposite orders, each by more than any stated margin, and it's otherwise too close to tell if one is within that margin. Signs are counted likewise. A percentage is null where the mean size is within the margin. Agreement between methods doesn't show that they're right.", "quantities": [{"quantity": "the lowest relaxed work of separation, in J/m²", "methods_and_checks": ["The work of separation is the energy to part the crystal at a cut, per unit area, and so is the sum of the two new faces' energies. The rigid one moves the two sides apart with no atom relaxed, and the traction is its slope with the opening. r²SCAN relaxed a member in VASP 6.6.1 (a patched build), and any other functional is a single point on its structures, strained to its own lattice but for HSE06 and r²SCAN+rVV10. The main method missed its check against published measurements, most of them taken from abstracts or at second hand: Griffith's toughness was off by 64% (1.3 MPa√m) at the median of 12 measured planes of metallic crystals, and too low in 9, as plastic flow adds to the real one, and the order was right in 60% of the pairs whose measurements differ by over 30%. The plane of lowest toughness was one that is seen to cleave most readily in 36 of 47 crystals."], "members": [{"member": "(1 0 0)", "r2SCAN": 3.75, "PBEsol": 4.05, "RPBE": 2.76, "r2SCAN+rVV10": 4.39}, {"member": "(1 1 0)", "r2SCAN": 3.26, "PBEsol": 3.52, "RPBE": 2.36, "r2SCAN+rVV10": 3.89}, {"member": "(1 1 1)", "r2SCAN": 3.8, "PBEsol": 4.11, "RPBE": 2.8, "r2SCAN+rVV10": 4.45}], "agreement": {"margin": 0.03, "all methods": {"on_each_member's_sign": {"agree": 3, "disagree": 0}, "on_each_pair's_order": {"agree": 3, "disagree": 0}}, "PBEsol against r2SCAN": {"on_each_member's_sign": {"agree": 3, "disagree": 0}, "on_each_pair's_order": {"agree": 3, "disagree": 0}, "mean_difference": 0.29, "mean_absolute_difference_as_percent_of_the_mean_size": 8.0, "mean_absolute_difference_in_changes_between_members_as_percent_of_their_mean_size": 9.3}, "RPBE against r2SCAN": {"on_each_member's_sign": {"agree": 3, "disagree": 0}, "on_each_pair's_order": {"agree": 3, "disagree": 0}, "mean_difference": -0.963, "mean_absolute_difference_as_percent_of_the_mean_size": 26.7, "mean_absolute_difference_in_changes_between_members_as_percent_of_their_mean_size": 18.5}, "r2SCAN+rVV10 against r2SCAN": {"on_each_member's_sign": {"agree": 3, "disagree": 0}, "on_each_pair's_order": {"agree": 3, "disagree": 0}, "mean_difference": 0.64, "mean_absolute_difference_as_percent_of_the_mean_size": 17.8, "mean_absolute_difference_in_changes_between_members_as_percent_of_their_mean_size": 3.7}}}, {"quantity": "the rigid work of separation, in J/m²", "methods_and_checks": ["The work of separation is the energy to part the crystal at a cut, per unit area, and so is the sum of the two new faces' energies. The rigid one moves the two sides apart with no atom relaxed, and the traction is its slope with the opening. r²SCAN relaxed a member in VASP 6.6.1 (a patched build), and any other functional is a single point on its structures, strained to its own lattice but for HSE06 and r²SCAN+rVV10. The main method missed its check against published measurements, most of them taken from abstracts or at second hand: Griffith's toughness was off by 64% (1.3 MPa√m) at the median of 12 measured planes of metallic crystals, and too low in 9, as plastic flow adds to the real one, and the order was right in 60% of the pairs whose measurements differ by over 30%. The plane of lowest toughness was one that is seen to cleave most readily in 36 of 47 crystals."], "members": [{"member": "(1 0 0)", "r2SCAN": 3.79, "PBEsol": 4.08, "RPBE": 2.78, "r2SCAN+rVV10": 4.44}, {"member": "(1 1 0)", "r2SCAN": 3.26, "PBEsol": 3.52, "RPBE": 2.37, "r2SCAN+rVV10": 3.91}, {"member": "(1 1 1)", "r2SCAN": 3.97, "PBEsol": 4.29, "RPBE": 2.92, "r2SCAN+rVV10": 4.64}], "agreement": {"margin": 0.03, "all methods": {"on_each_member's_sign": {"agree": 3, "disagree": 0}, "on_each_pair's_order": {"agree": 3, "disagree": 0}}, "PBEsol against r2SCAN": {"on_each_member's_sign": {"agree": 3, "disagree": 0}, "on_each_pair's_order": {"agree": 3, "disagree": 0}, "mean_difference": 0.29, "mean_absolute_difference_as_percent_of_the_mean_size": 7.9, "mean_absolute_difference_in_changes_between_members_as_percent_of_their_mean_size": 8.5}, "RPBE against r2SCAN": {"on_each_member's_sign": {"agree": 3, "disagree": 0}, "on_each_pair's_order": {"agree": 3, "disagree": 0}, "mean_difference": -0.983, "mean_absolute_difference_as_percent_of_the_mean_size": 26.8, "mean_absolute_difference_in_changes_between_members_as_percent_of_their_mean_size": 22.5}, "r2SCAN+rVV10 against r2SCAN": {"on_each_member's_sign": {"agree": 3, "disagree": 0}, "on_each_pair's_order": {"agree": 3, "disagree": 0}, "mean_difference": 0.657, "mean_absolute_difference_as_percent_of_the_mean_size": 17.9, "mean_absolute_difference_in_changes_between_members_as_percent_of_their_mean_size": 2.8}}}, {"quantity": "the peak of the rigid traction, in GPa", "methods_and_checks": ["The work of separation is the energy to part the crystal at a cut, per unit area, and so is the sum of the two new faces' energies. The rigid one moves the two sides apart with no atom relaxed, and the traction is its slope with the opening. r²SCAN relaxed a member in VASP 6.6.1 (a patched build), and any other functional is a single point on its structures, strained to its own lattice but for HSE06 and r²SCAN+rVV10. The main method missed its check against published measurements, most of them taken from abstracts or at second hand: Griffith's toughness was off by 64% (1.3 MPa√m) at the median of 12 measured planes of metallic crystals, and too low in 9, as plastic flow adds to the real one, and the order was right in 60% of the pairs whose measurements differ by over 30%. The plane of lowest toughness was one that is seen to cleave most readily in 36 of 47 crystals."], "members": [{"member": "(1 0 0)", "r2SCAN": 23.4, "PBEsol": 25.6, "RPBE": 18.4, "r2SCAN+rVV10": 25.3}, {"member": "(1 1 0)", "r2SCAN": 23.2, "PBEsol": 25.8, "RPBE": 18.7, "r2SCAN+rVV10": 25.3}, {"member": "(1 1 1)", "r2SCAN": 22.8, "PBEsol": 25.5, "RPBE": 18.4, "r2SCAN+rVV10": 24.8}], "agreement": {"margin": 0.3, "all methods": {"on_each_member's_sign": {"agree": 3, "disagree": 0}, "on_each_pair's_order": {"agree": 0, "disagree": 0, "too_close_to_tell": 3}}, "PBEsol against r2SCAN": {"on_each_member's_sign": {"agree": 3, "disagree": 0}, "on_each_pair's_order": {"agree": 0, "disagree": 0, "too_close_to_tell": 3}, "mean_difference": 2.5, "mean_absolute_difference_as_percent_of_the_mean_size": 10.8, "mean_absolute_difference_in_changes_between_members_as_percent_of_their_mean_size": 83.3}, "RPBE against r2SCAN": {"on_each_member's_sign": {"agree": 3, "disagree": 0}, "on_each_pair's_order": {"agree": 0, "disagree": 0, "too_close_to_tell": 3}, "mean_difference": -4.63, "mean_absolute_difference_as_percent_of_the_mean_size": 20.0, "mean_absolute_difference_in_changes_between_members_as_percent_of_their_mean_size": 100.0}, "r2SCAN+rVV10 against r2SCAN": {"on_each_member's_sign": {"agree": 3, "disagree": 0}, "on_each_pair's_order": {"agree": 2, "disagree": 0, "too_close_to_tell": 1}, "mean_difference": 2.0, "mean_absolute_difference_as_percent_of_the_mean_size": 8.6, "mean_absolute_difference_in_changes_between_members_as_percent_of_their_mean_size": 33.3}}}, {"quantity": "Griffith's toughness at its least, in MPa√m", "methods_and_checks": ["The work of separation is the energy to part the crystal at a cut, per unit area, and so is the sum of the two new faces' energies. The rigid one moves the two sides apart with no atom relaxed, and the traction is its slope with the opening. r²SCAN relaxed a member in VASP 6.6.1 (a patched build), and any other functional is a single point on its structures, strained to its own lattice but for HSE06 and r²SCAN+rVV10. The main method missed its check against published measurements, most of them taken from abstracts or at second hand: Griffith's toughness was off by 64% (1.3 MPa√m) at the median of 12 measured planes of metallic crystals, and too low in 9, as plastic flow adds to the real one, and the order was right in 60% of the pairs whose measurements differ by over 30%. The plane of lowest toughness was one that is seen to cleave most readily in 36 of 47 crystals."], "members": [{"member": "(1 0 0)", "r2SCAN": 0.71}, {"member": "(1 1 0)", "r2SCAN": 0.66}, {"member": "(1 1 1)", "r2SCAN": 0.78}]}]}